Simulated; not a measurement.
{"formula": "Sn2TeBr2", "space_group": "R-3m", "property": "orbital make-up of the electronic states", "method": {"name": "r²SCAN+rVV10, with Löwdin's projections of the states", "program": "our DFT code", "known_error": "In our tests on 61 crystals, our DFT code and VASP agreed within 0.05 eV on a centre and 1 point on a share nine times in ten, but another choice of orbitals often changes a share by 10 to 60% of itself, and typically moves a centre by 0.1 eV, or by 0.3 for an early metal's d and 0.7 for a metal's p."}, "notes": ["Our DFT code projects the states on free atoms' orbitals, made orthogonal by Löwdin's method, and our own script averages over energy, so counts and shares are approximate.", "A shell's centre is the mean energy of the middle 80% of its filled states, over all its element's atoms, and its marks are the means around their 10% and 90% points. Its count includes its share of the bonds, so a formally empty shell has one too.", "Energies are from the valence-band top, and states are counted down to −17 eV. A shell may have gaps between its marks, so its centre is a mean and needn't be a level. Weight in a distant band can pull a mark far out, and the centre too.", "The shares of the highest filled and the lowest empty state are means over any states that are degenerate with them. Those within 0.3 eV can differ, since a flatter band nearby can outweigh that state.", "The rest of the states lies in shells that aren't named, such as most elements' outer s, or in no orbital, as between the atoms.", "These states are calculated without spin–orbit coupling, which would split Br 4p, Sn 5p and Te 5p.", "The remaining notes are on the crystal's structure and ground state.", "The gap in r²SCAN+rVV10 is typically 20 to 30% too narrow, by our tests.", "With spin–orbit coupling a gap in r²SCAN+rVV10 is usually too narrow, so it needn't be nearer the real one than the gap without."], "values": {"filled_shells": {"Sn 5s": {"electrons_per_atom": 1.9, "centre_eV": -5.75, "lower_mark_eV": -8.2, "upper_mark_eV": -0.6}, "Sn 5p": {"electrons_per_atom": 1.7, "centre_eV": null, "lower_mark_eV": null, "upper_mark_eV": -1.4}, "Te 5s": {"electrons_per_atom": 1.8, "centre_eV": -11.07, "lower_mark_eV": -11.7, "upper_mark_eV": -7.6}, "Te 5p": {"electrons_per_atom": 4.4, "centre_eV": -2.43, "lower_mark_eV": -6.1, "upper_mark_eV": -0.7}, "Br 4p": {"electrons_per_atom": 5.3, "centre_eV": -3.06, "lower_mark_eV": -4.8, "upper_mark_eV": -1.3}}, "shares_within_0.3_eV_of_the_valence_band_top_percent": {"Te 5p": 35, "Sn 5s": 26, "Br 4p": 18, "Sn 5p": 18, "the rest": 3}, "shares_within_0.3_eV_of_the_conduction_band_bottom_percent": {"Sn 5p": 78, "Te 5s": 10, "Te 5p": 2, "Br 4p": 2, "the rest": 8}, "shares_of_the_highest_filled_state_percent": {"Te 5p": 34, "Sn 5s": 26, "Sn 5p": 19, "Br 4p": 17, "the rest": 4}, "shares_of_the_lowest_empty_state_percent": {"Sn 5p": 76, "Te 5s": 15, "the rest": 9}}, "structure": {"cell": {"a": 4.389, "c": 29.721}, "sites": [["Sn", "6c", 0, 0, 0.3972], ["Te", "3a", 0, 0, 0], ["Br", "6c", 0, 0, 0.2155]], "relaxed_in": "r²SCAN+rVV10", "starting_structure": "a calculated one from the Alexandria database"}, "ground_state": {"method": "r²SCAN+rVV10", "program": "our DFT code", "energy_above_hull_meV_per_atom": 53, "magnetic_order": "none"}, "notes_on_the_results": {"notes": ["Part of Sn 5p lies far down, among the s bands, which pull its lower mark down to −12.0 eV, and can pull its centre too, which comes out at −4.04 eV, so neither is given as a value."]}, "run_times": {"this_property": ["Our DFT code, r²SCAN+rVV10 single point with density of states (5 atoms, 7×7×7 k-mesh, 15×15×15 k-mesh for the density of states): 20 s on 16 vCPUs (Intel Xeon)."]}}